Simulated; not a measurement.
{"material": "amorphous SiO₂/largely crystalline HfO₂ with an oxide layer of 75% Ca and 25% Sr", "family": "dipole layers between amorphous silica and largely crystalline hafnia", "design": {"dopant": "Sr", "codopant": "Ca", "share": 75}, "added_cations_1e14_per_cm2": {"Ca": 5.44, "Sr": 1.81}, "method": "Learned potentials made this structure. NEP89 quenched the two films, and PET-MAD relaxed them, and then, with every mass set to 25 u, melted the middle of the stack at 5000 K, held it at 3200 K for 4.5 ps, cooled it to 1400 K in 9 ps and then to 100 K, and relaxed it. r²SCAN at 500 eV (PAW, Γ point, dipole correction) then relaxed it for up to 12 steps, towards 0.12 eV/Å. Atoms tagged 0 stayed where the potentials put them, and those tagged 2 moved as one body. The undoped stacks' and crystalline oxides' values were calculated beforehand in the DFT code, with the same PAW files. A threshold shift is the vacuum step of a blank, which is the same stack with a layer of HfO₂, less this stack's.", "check_against_measurements": "This method missed its check: for six elements, differences between mean shifts were 0.32 V off, where 0.25 was allowed and predicting no change gives 0.44. That supports a large change's direction, and not its size. The other quantities are unchecked. No measured shift was compared for Ca. Measured with Sr alone, in other stacks: the most negative of five caps of unknown dose (Kirsch et al., Applied Physics Letters, 2008), whose shifts were 0.25 to 0.6 V in size (Sivasubramani et al., VLSI Symposium 2007).", "limits": "There is no silicon channel, gate metal or fixed charge, and the layer was put at the interface by hand. The potentials have no explicit long-range electrostatics. PET-MAD's energies favour large dipoles more than r²SCAN's do, so it probably exaggerates differences between layers. The slab's free faces can set its gap. The melt's height is fixed by an assumed volume for each oxide, which the added thickness mostly repeats.", "note": "This is one small glass. Its step scatters from glass to glass by 0.6 to 1.2 V, depending on the layer, so only the mean of many is a prediction. A state's shares are as the DFT code divides it among the atoms, and another division would give other shares.", "zero_of_the_shifts": "The blank only adds HfO₂ to HfO₂, which should shift nothing, yet its vacuum step lies 0.26 ± 0.05 V from that of the stack with no layer, for an unknown cause. So the zero of these shifts is unsure by about that much, and those from the blank were mostly more negative than the measured ones.", "threshold_shift_of_all_cells_V": {"mean": -0.994, "standard_error": 0.088, "cells": 128, "mean_from_the_stack_with_no_layer": -0.729}, "r2SCAN": {"vacuum_step_hafnia_less_silica_eV": 1.107, "slab_gap_eV": 3.223, "highest_filled_state_shares": {"Si": 0.0, "O": 0.95, "Hf": 0.05, "Ca": 0.0, "Sr": 0.0}, "lowest_empty_state_shares": {"Si": 0.25, "O": 0.7, "Hf": 0.0, "Ca": 0.05, "Sr": 0.0}, "threshold_shift_V": -2.499, "largest_force_left_eV_per_angstrom": 0.042, "dopants": {"Ca": {"effective_coordination_number": 4.59, "oxygen_bond_angstrom": 2.304, "share_of_its_oxygens_on_Si": 0.68, "share_of_its_oxygens_on_Hf": 0.4}, "Sr": {"effective_coordination_number": 4.74, "oxygen_bond_angstrom": 2.533, "share_of_its_oxygens_on_Si": 0.4, "share_of_its_oxygens_on_Hf": 0.6}}, "Si_O_Si_bridges": 42, "oxygens_on_one_Si": 12, "O_O_bonds": 0}, "structure_from_the_learned_potentials": {"cell_angstrom": [10.5, 10.5, 29.0], "elements": "Si O O O O O O O O O Si Si O Si O O O O O Si O O Si Si Si O O Si O O O O O Si Si Si Si O O O Si O Si O O Si O Si O O O O O O O Si Si O O Si O Si Si O O Si O O O O O Si Hf Hf O Hf Hf O O O Hf O Hf O O O O O O O O O O O Hf Hf O O O O O O O O O O O Hf O O O Hf O Hf Hf O Hf O O Hf O Hf Hf O O Hf O O Hf O O Hf Hf O Hf O O O Hf O Hf O O Hf O O O Ca O Ca Sr O Ca O O Sr O Ca Ca Ca", "tags": "0100100000001111101000011001101000111101010101101010101100100110000111101112121222122222222111221122211212211212121112121222111221112121111212211111111111111111", "positions_angstrom": [[1.001, 0.464, 6.386], [0.909, 9.098, 10.166], [0.733, 9.462, 5.759], [10.414, 1.648, 6.044], [2.61, 7.764, 11.679], [9.079, 9.995, 8.723], [3.467, 5.588, 7.598], [7.79, 6.24, 5.398], [2.524, 7.428, 5.773], [0.857, 7.606, 7.711], [3.625, 1.691, 6.849], [9.263, 5.832, 5.98], [9.502, 2.143, 12.546], [2.34, 10.455, 13.716], [4.944, 7.171, 17.702], [6.529, 4.823, 12.072], [7.79, 6.984, 11.151], [1.061, 4.887, 7.947], [0.035, 7.453, 12.196], [0.24, 6.236, 8.34], [2.949, 3.075, 7.336], [9.174, 3.035, 8.077], [0.988, 7.881, 6.108], [7.756, 5.391, 11.268], [1.791, 3.838, 11.025], [4.939, 6.402, 5.45], [7.831, 2.153, 6.02], [9.772, 2.216, 11.002], [0.183, 6.321, 9.926], [4.55, 7.909, 7.53], [4.808, 1.661, 10.581], [6.599, 3.22, 8.077], [0.977, 0.293, 7.992], [2.572, 4.368, 8.21], [7.555, 1.778, 14.969], [0.099, 10.269, 9.291], [0.053, 5.98, 11.526], [7.307, 9.274, 10.617], [10.41, 6.859, 5.388], [1.55, 1.112, 14.491], [3.802, 6.824, 6.565], [8.238, 2.404, 10.335], [9.294, 2.764, 6.454], [7.83, 4.833, 9.72], [5.089, 1.95, 6.182], [6.492, 7.933, 11.077], [2.773, 4.275, 9.794], [7.906, 3.385, 9.054], [0.373, 3.3, 10.462], [3.947, 0.714, 8.083], [2.635, 2.768, 11.842], [9.305, 6.053, 7.605], [10.411, 0.843, 10.454], [6.349, 5.993, 7.56], [1.401, 5.13, 11.937], [3.934, 1.797, 12.0], [7.565, 9.588, 9.054], [6.233, 4.165, 5.623], [1.098, 9.639, 12.914], [6.339, 5.727, 5.953], [6.504, 0.295, 8.828], [4.945, 0.462, 9.39], [1.217, 8.496, 11.746], [2.498, 0.951, 5.938], [7.126, 8.416, 8.034], [6.422, 2.822, 6.49], [9.533, 4.225, 5.728], [9.258, 5.102, 11.9], [5.567, 7.235, 9.842], [4.84, 2.256, 13.229], [4.481, 9.635, 10.077], [5.906, 7.376, 8.265], [3.83, 5.618, 17.01], [8.565, 2.523, 19.537], [7.759, 5.927, 16.561], [8.814, 6.882, 23.183], [6.827, 7.674, 17.149], [1.81, 8.137, 21.599], [3.378, 0.427, 16.802], [1.813, 0.162, 21.794], [3.562, 9.549, 22.083], [5.312, 8.137, 21.601], [6.793, 4.209, 16.253], [0.066, 5.733, 23.607], [3.562, 2.926, 23.554], [8.813, 5.41, 21.797], [0.063, 8.172, 23.556], [5.311, 2.886, 21.598], [7.058, 2.925, 23.553], [7.062, 8.175, 23.558], [3.564, 0.486, 23.607], [3.49, 9.592, 19.932], [5.404, 4.191, 17.761], [0.246, 4.85, 17.394], [3.563, 4.298, 22.083], [0.063, 9.547, 22.085], [10.219, 4.138, 19.801], [5.772, 8.428, 15.464], [0.063, 2.924, 23.552], [7.062, 0.485, 23.612], [1.813, 2.887, 21.598], [0.295, 9.368, 19.928], [10.36, 7.028, 19.08], [3.563, 5.735, 23.61], [3.227, 7.001, 15.73], [8.812, 8.137, 21.601], [5.314, 0.161, 21.793], [2.458, 0.466, 18.522], [4.112, 1.481, 19.153], [5.312, 5.412, 21.794], [8.916, 1.203, 15.644], [7.062, 9.548, 22.087], [3.484, 4.063, 19.92], [1.814, 6.882, 23.181], [5.278, 3.205, 19.486], [7.726, 3.357, 14.582], [5.385, 10.374, 19.522], [8.812, 0.161, 21.798], [5.077, 4.862, 15.382], [5.313, 1.633, 23.181], [5.607, 9.628, 17.734], [8.812, 1.633, 23.183], [5.312, 6.883, 23.183], [7.061, 5.736, 23.607], [6.326, 1.927, 16.055], [3.943, 8.818, 16.478], [7.156, 9.518, 20.002], [0.063, 0.485, 23.608], [1.814, 1.634, 23.181], [8.408, 8.924, 17.4], [2.454, 6.104, 18.618], [1.68, 7.825, 19.411], [7.061, 4.298, 22.082], [9.18, 0.834, 18.918], [0.064, 4.298, 22.082], [6.629, 1.592, 19.286], [7.088, 4.068, 20.018], [7.815, 6.957, 18.918], [8.938, 8.662, 19.346], [1.815, 5.412, 21.791], [1.672, 4.094, 18.765], [3.559, 8.176, 23.553], [8.812, 2.887, 21.599], [9.152, 5.423, 18.417], [5.677, 8.068, 12.407], [3.348, 9.502, 14.553], [2.205, 8.922, 17.832], [4.015, 2.374, 15.695], [3.32, 0.353, 12.44], [6.955, 2.695, 12.4], [0.229, 2.759, 16.159], [2.707, 3.881, 16.946], [9.77, 0.337, 13.724], [7.288, 0.774, 13.725], [8.344, 3.532, 17.72], [4.367, 6.446, 13.587], [1.332, 2.095, 18.358], [3.157, 8.111, 9.594], [5.502, 9.859, 13.655], [7.619, 0.465, 17.419]]}, "structure_after_r2SCAN": {"cell_angstrom": [10.5, 10.5, 29.0], "elements": "Si O O O O O O O O O Si Si O Si O O O O O Si O O Si Si Si O O Si O O O O O Si Si Si Si O O O Si O Si O O Si O Si O O O O O O O Si Si O O Si O Si Si O O Si O O O O O Si Hf Hf O Hf Hf O O O Hf O Hf O O O O O O O O O O O Hf Hf O O O O O O O O O O O Hf O O O Hf O Hf Hf O Hf O O Hf O Hf Hf O O Hf O O Hf O O Hf Hf O Hf O O O Hf O Hf O O Hf O O O Ca O Ca Sr O Ca O O Sr O Ca Ca Ca", "tags": "0100100000001111101000011001101000111101010101101010101100100110000111101112121222122222222111221122211212211212121112121222111221112121111212211111111111111111", "positions_angstrom": [[1.001, 0.464, 6.386], [0.867, 9.049, 10.145], [0.733, 9.462, 5.759], [10.414, 1.648, 6.044], [2.519, 7.724, 11.702], [9.079, 9.995, 8.723], [3.467, 5.588, 7.598], [7.79, 6.24, 5.398], [2.524, 7.428, 5.773], [0.857, 7.606, 7.711], [3.625, 1.691, 6.849], [9.263, 5.832, 5.98], [9.452, 2.038, 12.575], [2.183, 10.4, 13.646], [4.515, 6.793, 17.691], [6.521, 4.587, 12.033], [7.678, 6.885, 11.33], [1.061, 4.887, 7.947], [-0.064, 7.394, 12.16], [0.24, 6.236, 8.34], [2.949, 3.075, 7.336], [9.174, 3.035, 8.077], [0.988, 7.881, 6.108], [7.713, 5.286, 11.296], [1.836, 3.819, 11.07], [4.939, 6.402, 5.45], [7.831, 2.153, 6.02], [9.778, 2.173, 11.045], [0.16, 6.283, 9.919], [4.55, 7.909, 7.53], [4.73, 1.591, 10.543], [6.599, 3.22, 8.077], [0.977, 0.293, 7.992], [2.572, 4.368, 8.21], [7.354, 1.457, 14.948], [0.098, 10.251, 9.293], [0.013, 5.919, 11.517], [7.335, 9.181, 10.594], [10.41, 6.859, 5.388], [1.454, 1.063, 14.458], [3.802, 6.824, 6.565], [8.266, 2.403, 10.327], [9.294, 2.764, 6.454], [7.827, 4.841, 9.704], [5.089, 1.95, 6.182], [6.449, 7.9, 11.111], [2.767, 4.268, 9.792], [7.906, 3.385, 9.054], [0.434, 3.215, 10.531], [3.947, 0.714, 8.083], [2.777, 2.868, 11.922], [9.305, 6.053, 7.605], [10.402, 0.804, 10.463], [6.349, 5.993, 7.56], [1.38, 5.116, 11.937], [3.875, 1.656, 11.98], [7.565, 9.588, 9.054], [6.233, 4.165, 5.623], [0.93, 9.561, 12.903], [6.339, 5.727, 5.953], [6.504, 0.295, 8.828], [4.932, 0.419, 9.375], [1.116, 8.442, 11.734], [2.498, 0.951, 5.938], [7.126, 8.416, 8.034], [6.422, 2.822, 6.49], [9.533, 4.225, 5.728], [9.242, 5.008, 11.875], [5.583, 7.18, 9.835], [4.868, 1.813, 13.202], [4.506, 9.554, 10.001], [5.906, 7.376, 8.265], [3.381, 5.328, 16.905], [8.133, 2.15, 19.498], [7.347, 5.562, 16.585], [8.376, 6.47, 23.139], [6.398, 7.305, 17.16], [1.372, 7.725, 21.555], [2.902, 0.036, 16.867], [1.376, -0.25, 21.749], [3.125, 9.137, 22.038], [4.875, 7.725, 21.557], [6.409, 3.855, 16.231], [-0.372, 5.321, 23.562], [3.125, 2.514, 23.51], [8.375, 4.998, 21.753], [-0.375, 7.76, 23.511], [4.873, 2.474, 21.553], [6.621, 2.513, 23.509], [6.624, 7.763, 23.514], [3.126, 0.074, 23.563], [3.049, 9.166, 19.891], [4.896, 3.536, 17.575], [-0.203, 4.554, 17.374], [3.125, 3.886, 22.038], [-0.375, 9.135, 22.041], [9.797, 3.744, 19.759], [5.381, 8.05, 15.412], [-0.374, 2.512, 23.508], [6.624, 0.073, 23.568], [1.376, 2.475, 21.553], [-0.082, 9.035, 19.849], [9.918, 6.668, 19.096], [3.126, 5.323, 23.566], [2.803, 6.762, 15.669], [8.374, 7.725, 21.557], [4.877, -0.251, 21.749], [1.938, 0.068, 18.58], [3.624, 1.077, 19.172], [4.874, 5.0, 21.75], [8.699, 0.92, 15.676], [6.625, 9.136, 22.043], [3.054, 3.694, 19.847], [1.377, 6.47, 23.137], [4.828, 2.795, 19.444], [7.46, 3.052, 14.614], [4.942, 9.987, 19.492], [8.374, -0.251, 21.754], [4.771, 4.714, 15.372], [4.876, 1.22, 23.137], [5.18, 9.259, 17.678], [8.375, 1.221, 23.138], [4.874, 6.47, 23.139], [6.623, 5.324, 23.563], [6.018, 1.421, 15.887], [3.528, 8.548, 16.47], [6.709, 9.128, 19.952], [-0.374, 0.073, 23.564], [1.376, 1.222, 23.136], [7.978, 8.558, 17.374], [2.026, 5.745, 18.55], [1.266, 7.442, 19.38], [6.624, 3.886, 22.038], [8.73, 0.434, 18.943], [-0.374, 3.886, 22.038], [6.176, 1.194, 19.212], [6.63, 3.683, 19.951], [7.37, 6.616, 18.907], [8.521, 8.319, 19.324], [1.378, 5.0, 21.747], [1.243, 3.749, 18.737], [3.121, 7.764, 23.508], [8.374, 2.475, 21.555], [8.713, 5.076, 18.416], [5.553, 8.11, 12.375], [3.175, 9.426, 14.48], [1.78, 8.534, 17.79], [3.625, 1.978, 16.004], [3.013, 0.309, 12.271], [6.907, 2.467, 12.38], [-0.038, 2.632, 15.987], [2.24, 3.604, 16.852], [9.586, 0.143, 13.727], [7.281, 0.506, 13.626], [7.89, 3.168, 17.685], [4.254, 6.47, 13.691], [0.933, 1.766, 18.267], [3.186, 8.0, 9.683], [5.37, 9.789, 13.807], [7.244, 0.103, 17.388]]}, "run_times": ["melt and quench of 2 cells with the learned potential PET-MAD, 64 runs (160 atoms): 1,913 to 5,039 s each on 4 vCPUs (AMD EPYC, Intel Xeon).", "r²SCAN relaxation, 128 runs (160 atoms): 140 to 830 s each on 16 vCPUs (AMD EPYC, Intel Xeon).", "HSE06 single point, 4 runs (160 atoms): 437 to 638 s each on 16 vCPUs (AMD EPYC)."]}